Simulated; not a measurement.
{"formula": "Ag3FeF7", "space_group": "Cmmm", "property": "magnetic ground state among collinear orders", "method": {"name": "r²SCAN+U (U = 2.5 eV on Fe)", "program": "dft", "known_error": "On oxides and halides with a U in our tests, it told rightly whether a magnet has a net moment or is an antiferromagnet in 158 of 184, missed measured ordered moments by 0.3 μB on average, and gave an order to 10 of 11 that really have none. Its competing phases and elements may have used one too. Put on one zero, their energies agreed within 0.13 meV per atom in nine of ten, but about one magnetic run in fifty ended in another state."}, "notes": ["The moments are spins alone, and a site's is that within a sphere whose radius is about 0.4 of its atom's shortest bond.", "A label such as Ag2 counts that element's sites, in the structure's order."], "caution": "Some of these results are doubtful; see the notes after them.", "values": {"magnetic_order": "antiferromagnetic", "kind_of_order_is_decided_in_this_method": true, "net_moment_μB_per_formula_unit": 0.0, "site_moments_μB": {"Ag2": [0.29, -0.29], "Fe": [4.05, -4.05], "F2": [0.11, -0.11], "F3": [0.08, -0.08]}, "list_of_orders": [{"order": "the ground state's order (spins opposed in all of the Fe–Fe pairs at 3.91 Å and all at 6.51 Å)", "energy_meV_per_magnetic_atom": -60}, {"order": "spins opposed in all of the Fe–Fe pairs at 3.91 Å and none at 6.51 Å", "energy_meV_per_magnetic_atom": -56}, {"order": "parallel spins on Fe with Ag2 opposed", "energy_meV_per_magnetic_atom": -24}, {"order": "spins opposed in none of the Fe–Fe pairs at 3.91 Å and all at 6.51 Å", "energy_meV_per_magnetic_atom": -4.9}, {"order": "parallel spins", "energy_meV_per_magnetic_atom": 0}]}, "structure": {"cell": {"a": 7.46, "b": 10.677, "c": 3.904}, "sites": [["Ag", "2a", 0, 0, 0], ["Ag", "4f", 0.25, 0.25, 0.5], ["Fe", "2b", 0.5, 0, 0], ["F", "2c", 0.5, 0, 0.5], ["F", "4j", 0, 0.1453, 0.5], ["F", "8p", 0.1854, 0.3747, 0]], "relaxed_in": "r²SCAN+U (U = 2.5 eV on Fe)", "starting_structure": "a guess, made by putting other elements into another crystal's structure, and relaxing or resizing it with learned potentials"}, "ground_state": {"method": "r²SCAN+U", "program": "dft", "energy_above_hull_meV_per_atom": 2}, "notes_on_the_results": {"notes": ["By their coarse meshes of k-points, the list's energies can be several meV off.", "Spins are opposed in all of the Fe–Fe pairs at 3.90 Å. The pairs that F bridges at over 140° are Fe–F–Fe at 3.90 Å (180°), all opposed.", "This is the lowest state found from 13 collinear starts. The list's distances and energies, per Fe, are from rougher runs with fewer k-points, on the structure relaxed from parallel spins. With the two compared states relaxed and with the full k-points, this state lies 43 meV per Fe below the state whose large Fe spins are parallel. The list leaves out further states, from −11.4 up.", "In its magnetic order, a distortion strains the crystal by up to 1.3% and shifts atoms by up to 0.06 Å, which is averaged out in the structure that is given.", "The electrons with a U may settle in several states, and this is the lowest that a search found in this cell.", "The crystal comes out as a metal with its U, which suits insulators: a U favours moments, and an order of charges or orbitals that would open a gap can be missed."]}}